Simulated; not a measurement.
{"formula": "CdIn2GeAs4", "space_group": "I-42m", "property": "electric field gradients and quadrupole couplings", "method": {"name": "r²SCAN+rVV10", "program": "dft", "known_error": "In our tests on 74 crystals, 83 quadrupole couplings of various elements lay typically 10% from the measured ones, and within 25% four times in five, though small ones can be far off."}, "notes": ["The gradients are for atoms at rest. Vzz is the tensor's principal value of largest size. A coupling is the size of eQVzz/h, for the isotope's tabulated quadrupole moment Q (Stone, IAEA, INDC(NDS)-0833, 2021).", "Spin–orbit coupling is left out, which can move the gradients at and beside In. In our tests it moved some heavy elements' by next to nothing, and Bi's in Bi₂Se₃ by over half."], "caution": "The crystal's structure or ground state is in some doubt; see the notes after the results.", "structure": {"cell": {"a": 6.022, "c": 11.698}, "sites": [["Cd", "2a", 0, 0, 0], ["In", "4d", 0, 0.5, 0.25], ["Ge", "2b", 0, 0, 0.5], ["As", "8i", 0.235, 0.235, 0.3812]], "relaxed_in": "r²SCAN+rVV10", "starting_structure": "a calculated one from the Alexandria database"}, "values": {"sites": {"Cd": {"Vzz_1e21_V_per_m2": 5.09, "asymmetry": 0.0}, "In": {"Vzz_1e21_V_per_m2": -0.111, "asymmetry": 0.0, "isotope": "115In", "quadrupole_coupling_size_MHz": 2.06, "highest_NQR_line_MHz": 0.344}, "Ge": {"Vzz_1e21_V_per_m2": 0.024, "asymmetry": 0.0, "isotope": "73Ge", "quadrupole_coupling_size_MHz": 0.114, "highest_NQR_line_MHz": 0.019}, "As": {"Vzz_1e21_V_per_m2": 12.5, "asymmetry": 0.56, "Vzz_axis": "towards a neighbouring Ge", "isotope": "75As", "quadrupole_coupling_size_MHz": 93.7, "highest_NQR_line_MHz": 49.2}}}, "ground_state": {"method": "r²SCAN+rVV10", "program": "dft", "energy_above_hull_meV_per_atom": 6, "magnetic_order": "none"}, "notes_on_the_results": {"notes": ["By Löwdin's projections, As's p orbital along the axis of Vzz holds 1.09 electrons, and the two across it 1.38 each on average. These counts move charge from anions to cations, so they compare only between sites with like neighbours, and to about 0.03 electron. They can explain a change of tens of percent in a gradient, but no smaller one.", "The remaining notes are on the crystal's structure and ground state.", "In r²SCAN+rVV10, a gap as narrow as this crystal's is often half the real one, or less."]}, "run_times": {"this_property": ["r²SCAN+rVV10 single point with electric field gradients (8 atoms, 200 k-points): 10 s on 4 vCPUs (AMD EPYC).", "r²SCAN+rVV10 single point (8 atoms, 200 k-points): 13 s on 4 vCPUs (AMD EPYC).", "Together these used 92 vCPU-seconds."]}}